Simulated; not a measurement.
{"formula": "Mn2HfWO8", "space_group": "Cmmm", "property": "band gap", "method": {"name": "HSE06, without phonons or spin–orbit coupling, but for the values that name the coupling", "program": "dft", "known_error": "In our tests on 44 magnetic insulators of 3d metals, HSE06 missed the measured gap, mostly an edge of absorption, by 0.7 eV on average, and was usually too wide."}, "notes": ["Whether the gap is direct is judged in the zone of the magnetic cell, which is twice as large as the crystal's primitive cell and folds its bands.", "Excitations within a partly filled d shell can absorb light far below this gap.", "That is with the moments along c, and is only an estimate, since a magnet's band edges may be other states in the two methods.", "The remaining notes are on the crystal's structure and ground state.", "r²SCAN+U can choose the wrong magnetic order, or give one to a crystal that really has none."], "values": {"band_gap_eV": 2.68, "gap_type": "direct", "least_direct_gap_eV": 2.68, "band_gap_with_spin_orbit_eV": 2.67, "sizes_of_the_largest_moments_within_atomic_spheres_μB": {"Mn": 3.35}}, "structure": {"cell": {"a": 6.509, "b": 7.029, "c": 6.022}, "sites": [["Mn", "4k", 0, 0, 0.2491], ["Hf", "2b", 0.5, 0, 0], ["W", "2c", 0.5, 0, 0.5], ["O", "4g", 0.1848, 0, 0], ["O", "4h", 0.1973, 0, 0.5], ["O", "8n", 0, 0.3162, 0.2687]], "relaxed_in": "r²SCAN+U (U = 1.7 eV on Mn and 3 eV on W)", "starting_structure": "a calculated one from the Alexandria database"}, "ground_state": {"method": "r²SCAN+U", "program": "dft", "energy_above_hull_meV_per_atom": 52, "band_gap_eV": 1.35, "band_gap_with_spin_orbit_eV": 1.34, "magnetic_order": "antiferromagnetic"}, "notes_on_the_results": {"notes": ["The gap with spin–orbit coupling is HSE06's, less the 0.01 eV that the coupling takes from the gap in r²SCAN+U on this structure."]}, "run_times": {"this_property": ["HSE06 single point with band energies (24 atoms, 30 k-points, bands at 8 k-points, spin-polarised): 1.8 min on 16 vCPUs (AMD EPYC)."]}}